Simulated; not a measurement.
{"formula": "K2AcNpTe4", "space_group": "P2/m", "property": "magnetic ordering temperature, exchange couplings and magnons", "method": {"name": "r²SCAN+rVV10 fit to collinear orders' energies, with a classical Monte Carlo", "program": "The DFT code and UppASD 6.0.2", "known_error": "Our tests had too few crystals with such spins to give its error."}, "notes": ["The couplings are from the energies of collinear orders, with the relaxed crystal held. 14 runs were made, in cells of up to 32 atoms. The k-meshes have 8 to 24 points.", "The Curie–Weiss temperature is much rougher than an ordering temperature, and can have the wrong sign where couplings compete.", "With the same couplings, quantum spins S would have mean-field and Curie–Weiss temperatures (S + 1)/S times as large as these classical ones.", "The remaining notes are on the crystal's structure and ground state.", "A partly filled 5f shell has several states in r²SCAN, and a calculation can end in one that is up to 0.1 eV per atom above the lowest, with another gap and another ranking of the magnetic orders.", "The ground state's moments on neptunium are the spins alone, without the orbital moments that spin–orbit coupling brings. The real moments on neptunium, and their order, may be quite different, or they may vanish.", "With moments on an open 5f shell, the gap in r²SCAN+rVV10 was typically one to two thirds of HSE06's in our tests, both without spin–orbit coupling, which may narrow them.", "With spin–orbit coupling a gap in r²SCAN+rVV10 is usually too narrow, so it needn't be nearer the real one than the gap without.", "r²SCAN+rVV10 can choose the wrong magnetic order, or give one to a crystal that really has none."], "caution": "Some of these results are doubtful; see the notes after them.", "structure": {"cell": {"a": 8.164, "b": 4.697, "c": 8.538, "beta": 108.43}, "sites": [["K", "1a", 0, 0, 0], ["K", "1e", 0.5, 0.5, 0], ["Ac", "1f", 0, 0.5, 0.5], ["Np", "1g", 0.5, 0, 0.5], ["Te", "2m", 0.2527, 0, 0.7252], ["Te", "2n", 0.2704, 0.5, 0.2809]], "relaxed_in": "r²SCAN+rVV10", "starting_structure": "a calculated one from the Alexandria database"}, "values": {"neel_temperature_K": null}, "ground_state": {"method": "r²SCAN+rVV10", "program": "dft", "energy_above_hull_meV_per_atom": 0, "magnetic_order": "antiferromagnetic"}, "notes_on_the_results": {"notes": ["The fit is too poor for any of the figures below to be given as a value. Such a misfit comes from couplings of more than two spins, from orbitals that are filled differently in different orders, or from longer couplings than could be fitted.", "They are fitted to E = −Σ J e·e over pairs of unit vectors, so a positive J favours parallel spins. There are 4 couplings, out to 9.4 Å, which take in those of longer bonds. Of the couplings, 3 are too small to tell from none, and taken as none. The fit misses the energies by 4.6 meV per spin, where those energies span 16 meV per spin. The spins are Np 4.0 μB, by the orders' net moments. Spin–orbit coupling is left out, and the functional describes the f moments of Np badly, so what follows may be far from the truth.", "The chief couplings in meV, each with the first atom's number of such neighbours and how their spins lie: Np–Np −3.57 (2 at 8.54 Å, opposed).", "All of one atom's couplings add up to: Np +7.14 meV. In such a sum each counts as positive where it favours this order. In the model, parallel spins lie 7.1 meV per spin above this order, with the structure held.", "In the model this order is stable against every small turn, so no spiral, canting or other order lies lower.", "In a classical Monte Carlo (UppASD) it orders at 0.93 K, against 28 K in mean field. Its couplings of over a twentieth of the strongest join the spins only into chains. The Monte Carlo's figure then rests on what little holds the order together, and on the shape of the sample that was simulated, so it isn't given as a value. Whether and where the real crystal orders would also depend on quantum fluctuations and on the anisotropy, which is left out. The Curie–Weiss temperature is −28 K for these classical spins.", "Magnons, by UppASD's linear spin-wave theory without anisotropy: their band is 3.6 meV wide, and long waves travel at 4.6 km/s in the fastest direction. The long waves' speed in the slowest direction couldn't be settled. But the long waves depend too much on distant couplings for that to be given as a value."]}, "run_times": {"this_property": ["r²SCAN+rVV10 single point, 13 runs (spin-polarised): from 39 s (16 atoms, 24 k-points) to 13 min (32 atoms, 8 k-points) on 16 vCPUs, summing to 47 min.", "r²SCAN+rVV10 single point (16 atoms, 16 k-points, spin-polarised): 2.0 min on 4 vCPUs (AMD EPYC).", "r²SCAN+rVV10 single point, with its SCF unconverged (16 atoms, 16 k-points, spin-polarised): 6.2 min on 4 vCPUs (AMD EPYC).", "UppASD, classical Heisenberg Monte Carlo temperature scan with the model's ground state and spin waves (2 spins and 2 couplings per cell, supercells of some thousands of spins): 14 s on 16 vCPUs (Intel Xeon).", "Together these used 13 vCPU-hours."]}}